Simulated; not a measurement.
{"formula": "CeMo2SbO9", "space_group": "C2/c", "property": "effective masses", "method": {"name": "r²SCAN+U without spin–orbit coupling or phonons, as the bare bands' conductivity masses, averaged over each edge's carriers at 300 K", "program": "The DFT code and BoltzTraP2 26.3.1"}, "notes": ["A carrier's mass is the harmonic mean over directions.", "The distance to the next band is the least at one k-point, among the states within 0.1 eV of the edge.", "A density-of-states mass is that of one band with both spins which would hold as many carriers.", "Spin–orbit coupling on its heavy atoms can change the masses markedly.", "The moments are held in their order, which a real crystal may have lost at 300 K. Another order, even of nearly the same energy, can halve or double a heavy mass.", "Values are capped at 50 mₑ. A heavier mass is only rough, and the interpolation's noise can make it far too light.", "These masses can depend strongly on the U, and with the same U two codes differed by a quarter in one of our tests. Real carriers in such a crystal may hop as small polarons, which are left out.", "Coordinates of k are in the reciprocal axes of the conventional cell.", "The remaining notes are on the crystal's structure and ground state.", "In our tests on UO₂, CeO₂ and CeF₃, the gap in r²SCAN+U was about 1 to 3 eV too narrow (against the measured gaps in Chen and Kaltsoyannis, J. Phys. Chem. C 126, 11426, 2022; Lukens et al., Chemical Science, 2023; and Itoh et al., Journal of Luminescence, 2009).", "r²SCAN+U can choose the wrong magnetic order, or give one to a crystal that really has none."], "caution": "Some of these results are doubtful; see the notes after them.", "values": {"electron_mass_mₑ": 4.1, "electron_masses_by_direction_mₑ": {"at 7° from the normal to the ab plane": 3.3, "at 7° from a": 3.5, "along b": 7.0}, "electron_density_of_states_mass_mₑ": 3.1, "effective_density_of_conduction_states_at_300_K_per_cm3": 1.4e+20, "conduction_bottom_at": "near k = (0.47, 0.07, 0.16)", "distance_to_the_next_conduction_band_of_its_spin_eV": 0.0, "distance_to_the_conduction_bottom_of_the_other_spin_eV": 0.05, "hole_mass_mₑ": "over 50", "hole_masses_by_direction_mₑ": {"at 18° from the normal to the bc plane": "over 50", "at 18° from c": "over 50", "along b": "over 50"}, "hole_density_of_states_mass_mₑ": 17, "effective_density_of_valence_states_at_300_K_per_cm3": 1.7e+21, "valence_top_at": "Γ", "distance_to_the_next_valence_band_of_its_spin_eV": 0.0, "distance_to_the_valence_top_of_the_other_spin_eV": 2.29}, "structure": {"cell": {"a": 13.158, "b": 14.568, "c": 10.949, "beta": 123.57}, "sites": [["Ce", "4e", 0, 0.124, 0.25], ["Ce", "4e", 0, 0.6754, 0.25], ["Mo", "8f", 0.1543, 0.1058, 0.0284], ["Mo", "8f", 0.2488, 0.186, 0.6984], ["Sb", "8f", 0.134, 0.4864, 0.5369], ["O", "8f", 0.0178, 0.443, 0.5986], ["O", "8f", 0.0773, 0.0181, 0.9027], ["O", "8f", 0.0848, 0.2107, 0.9424], ["O", "8f", 0.1224, 0.2634, 0.2796], ["O", "8f", 0.1438, 0.0874, 0.1808], ["O", "8f", 0.1431, 0.1609, 0.5137], ["O", "8f", 0.1831, 0.2637, 0.7582], ["O", "8f", 0.1918, 0.4076, 0.9292], ["O", "8f", 0.2049, 0.4209, 0.1971]], "relaxed_in": "r²SCAN+U (U = 1 eV on Ce and 2.7 eV on Mo)", "starting_structure": "a calculated one from the Materials Project"}, "ground_state": {"method": "r²SCAN+U", "program": "dft", "energy_above_hull_meV_per_atom": 11, "magnetic_order": "ferromagnetic", "kind_of_order_is_decided_in_this_method": false}, "notes_on_the_results": {"notes": ["The valence band comes within 0.02 eV of its top at a point near k = (0.47, 0.07, 0.16) too.", "Holes, whose edge lies at Γ: 260 mₑ at 18° from the normal to the bc plane, 15000 at 18° from c and 33000 along b, with a harmonic mean of 750. Their band comes within 0.02 eV of that edge at a point near k = (0.47, 0.07, 0.16), where the gap counts as direct. Their density-of-states mass, that of one band with both spins which would hold as many carriers as all their valleys do, is 16.6 mₑ. At the edge's own wavevector, the next band of its spin lies 0.02 eV lower. Among the states within 0.1 eV of the edge, that vertical distance falls to zero. The other spin's edge lies about 2.29 eV lower.", "The gap of these bands, 1.22 eV, is well under HSE06's, 2.75, so their edges may be other states than the real ones, or have other shapes.", "The conduction band may be cerium's 4f, which r²SCAN misplaces.", "The remaining notes are on the crystal's structure and ground state.", "The magnetic order is undecided, since the lowest states are too close to rank with confidence."], "on_the_method": {"known_error": "We have no test on magnets or on bands as narrow as its electrons' and holes', whose masses depend strongly on the functional and the U, and whose real carriers often hop as small polarons."}}, "run_times": {"this_property": ["r²SCAN+U single point with band energies, 6 runs (52 atoms, 48 k-points, spin-polarised): from 3.0 min (bands at 2 k-points) to 18 min (bands at 320 k-points) on 16 vCPUs (AMD EPYC), summing to 57 min.", "BoltzTraP2, band interpolation and Boltzmann transport (52 atoms, 27 bands, 209 irreducible k-points): 5 s on 4 vCPUs (AMD EPYC).", "Together these used 15 vCPU-hours."]}}